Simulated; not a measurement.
{"formula": "V2Si2O7", "space_group": "P-1", "property": "infrared spectrum", "method": {"name": "r²SCAN+U (U = 1 eV on V), from the harmonic vibrations at Γ and the Born charges, with those charges from Berry phases, and with the electronic permittivity in HSE06", "program": "dft", "known_error": "In our tests of r²SCAN on 200 measured infrared and Raman lines of 41 crystals, half of the frequencies were within 1.6% and nine in ten within 7%, soft ones worst, but no intensity was compared with a measurement; none of those tests was on a magnet."}, "notes": ["In our tests HSE06's electronic permittivity was 5% below the measured one in MnO, and 7 to 25% below PBEsol+U's in four oxides.", "By symmetry, the optical modes are 15Ag, seen in Raman spectra alone; and 15Au, seen in infrared spectra alone.", "Only a few kinds of bond are examined in naming a mode's motion, so it may also stretch others.", "The lines are at their harmonic, transverse frequencies. Stability away from Γ wasn't calculated. Intensities are areas, averaged over directions and for a mole of the formula as it's written. A relative one has the largest as 100, and is null where symmetry forbids the line. Only the main shares of the kinetic energy are given.", "The remaining notes are on the crystal's structure and ground state.", "In our tests on oxides, the gap in r²SCAN with a U missed measured ones by 0.5 eV on average, and was about as often too wide as too narrow.", "r²SCAN+U can choose the wrong magnetic order, or give one to a crystal that really has none."], "caution": "The crystal's structure or ground state is in some doubt; see the notes after the results.", "structure": {"cell": {"a": 4.639, "b": 5.112, "c": 5.32, "alpha": 105.67, "beta": 96.41, "gamma": 97.98}, "sites": [["V", "2i", 0.4905, 0.3236, 0.6914], ["Si", "2i", 0.095, 0.7724, 0.7707], ["O", "1a", 0, 0, 0], ["O", "2i", 0.2252, 0.4027, 0.3922], ["O", "2i", 0.2888, 0.9319, 0.6031], ["O", "2i", 0.2901, 0.5921, 0.9131]], "relaxed_in": "r²SCAN+U (U = 1 eV on V)", "starting_structure": "a calculated one from the Alexandria database"}, "values": {"infrared_active_lines": 15, "strongest_line_cm-1": 896, "its_intensity_km_per_mol": 2148, "total_intensity_km_per_mol": 10569, "highest_polar_longitudinal_frequency_cm-1": 1289, "lines": [{"frequency_cm-1": 117, "symmetry": "Au", "relative_intensity": 2, "raman_active": false, "kinetic_energy": "O 80%", "motion": "bends Si₂O₇ groups"}, {"frequency_cm-1": 163, "symmetry": "Au", "relative_intensity": 5, "raman_active": false, "kinetic_energy": "O 93%", "motion": "bends Si₂O₇ groups"}, {"frequency_cm-1": 198, "symmetry": "Ag", "relative_intensity": null, "raman_active": true, "kinetic_energy": "O 77%, Si 18%", "motion": "turns Si₂O₇ groups"}, {"frequency_cm-1": 230, "symmetry": "Ag", "relative_intensity": null, "raman_active": true, "kinetic_energy": "V 86%"}, {"frequency_cm-1": 250, "symmetry": "Au", "relative_intensity": 3, "raman_active": false, "kinetic_energy": "O 82%", "motion": "bends Si₂O₇ groups"}, {"frequency_cm-1": 252, "symmetry": "Ag", "relative_intensity": null, "raman_active": true, "kinetic_energy": "V 51%, O 37%"}, {"frequency_cm-1": 272, "symmetry": "Ag", "relative_intensity": null, "raman_active": true, "kinetic_energy": "V 73%, O 21%"}, {"frequency_cm-1": 274, "symmetry": "Au", "relative_intensity": 6, "raman_active": false, "kinetic_energy": "O 42%, V 34%, Si 24%"}, {"frequency_cm-1": 325, "symmetry": "Ag", "relative_intensity": null, "raman_active": true, "kinetic_energy": "O 58%, V 37%"}, {"frequency_cm-1": 341, "symmetry": "Au", "relative_intensity": 50, "raman_active": false, "kinetic_energy": "O 63%, V 36%"}, {"frequency_cm-1": 370, "symmetry": "Au", "relative_intensity": 22, "raman_active": false, "kinetic_energy": "O 83%", "motion": "bends Si₂O₇ groups"}, {"frequency_cm-1": 385, "symmetry": "Au", "relative_intensity": 29, "raman_active": false, "kinetic_energy": "O 44%, V 41%, Si 15%", "motion": "stretches V–O"}, {"frequency_cm-1": 392, "symmetry": "Ag", "relative_intensity": null, "raman_active": true, "kinetic_energy": "O 95%", "motion": "bends Si₂O₇ groups"}, {"frequency_cm-1": 426, "symmetry": "Ag", "relative_intensity": null, "raman_active": true, "kinetic_energy": "O 68%, Si 19%", "motion": "turns Si₂O₇ groups"}, {"frequency_cm-1": 434, "symmetry": "Ag", "relative_intensity": null, "raman_active": true, "kinetic_energy": "O 93%", "motion": "bends Si₂O₇ groups"}, {"frequency_cm-1": 479, "symmetry": "Ag", "relative_intensity": null, "raman_active": true, "kinetic_energy": "O 81%, Si 17%", "motion": "bends Si₂O₇ groups"}, {"frequency_cm-1": 479, "symmetry": "Au", "relative_intensity": 34, "raman_active": false, "kinetic_energy": "O 81%, Si 18%", "motion": "bends Si₂O₇ groups"}, {"frequency_cm-1": 502, "symmetry": "Au", "relative_intensity": 24, "raman_active": false, "kinetic_energy": "O 43%, Si 31%, V 27%", "motion": "bends Si₂O₇ groups"}, {"frequency_cm-1": 512, "symmetry": "Ag", "relative_intensity": null, "raman_active": true, "kinetic_energy": "O 46%, Si 37%, V 17%", "motion": "bends Si₂O₇ groups"}, {"frequency_cm-1": 551, "symmetry": "Au", "relative_intensity": 40, "raman_active": false, "kinetic_energy": "O 70%, Si 21%", "motion": "bends Si₂O₇ groups"}, {"frequency_cm-1": 570, "symmetry": "Ag", "relative_intensity": null, "raman_active": true, "kinetic_energy": "O 64%, Si 24%", "motion": "bends Si₂O₇ groups"}, {"frequency_cm-1": 592, "symmetry": "Au", "relative_intensity": 10, "raman_active": false, "kinetic_energy": "O 95%", "motion": "bends Si₂O₇ groups"}, {"frequency_cm-1": 705, "symmetry": "Ag", "relative_intensity": null, "raman_active": true, "kinetic_energy": "Si 59%, O 39%", "motion": "stretches Si–O symmetrically"}, {"frequency_cm-1": 839, "symmetry": "Au", "relative_intensity": 50, "raman_active": false, "kinetic_energy": "O 79%, Si 21%", "motion": "stretches Si–O"}, {"frequency_cm-1": 870, "symmetry": "Au", "relative_intensity": 66, "raman_active": false, "kinetic_energy": "O 74%, Si 26%", "motion": "stretches Si–O"}, {"frequency_cm-1": 896, "symmetry": "Au", "relative_intensity": 100, "raman_active": false, "kinetic_energy": "O 61%, Si 39%", "motion": "stretches Si–O antisymmetrically"}, {"frequency_cm-1": 906, "symmetry": "Ag", "relative_intensity": null, "raman_active": true, "kinetic_energy": "O 67%, Si 32%", "motion": "stretches Si–O antisymmetrically"}, {"frequency_cm-1": 929, "symmetry": "Ag", "relative_intensity": null, "raman_active": true, "kinetic_energy": "O 70%, Si 30%", "motion": "stretches Si–O"}, {"frequency_cm-1": 958, "symmetry": "Ag", "relative_intensity": null, "raman_active": true, "kinetic_energy": "O 73%, Si 27%", "motion": "stretches Si–O"}, {"frequency_cm-1": 1223, "symmetry": "Au", "relative_intensity": 52, "raman_active": false, "kinetic_energy": "O 85%", "motion": "stretches Si–O antisymmetrically"}]}, "ground_state": {"method": "r²SCAN+U", "program": "dft", "energy_above_hull_meV_per_atom": 44, "magnetic_order": "antiferromagnetic"}, "notes_on_the_results": {"notes": ["The Born charges, as means over directions and each element's atoms, are 3.43 for V, 3.78 for Si and −2.06 for O. A line's dipole needn't follow from the mean Born charges, since their principal values run from 2.69 to 4.01 for V and from −3.51 to −1.08 for O.", "The remaining notes are on the crystal's structure and ground state.", "Learned potentials relaxed some other structures of this formula and put them higher, and DFT didn't calculate them, so one may still be lower."]}, "run_times": {"this_property": ["r²SCAN+U finite-difference Γ-point phonons with their ground state (22 atoms, 72 k-points, spin-polarised): 40 min on 16 vCPUs (AMD EPYC).", "r²SCAN+U single point with Berry-phase polarisation, 34 runs (22 atoms, 126 k-points, spin-polarised): 90 s to 3.1 min each on 16 vCPUs (AMD EPYC), summing to 86 min.", "HSE06 single point (22 atoms, 24 k-points, spin-polarised): 5.5 min on 16 vCPUs (AMD EPYC).", "HSE06 DFPT permittivity and Born charges with their ground state (22 atoms, 24 k-points, spin-polarised): 26 min on 32 vCPUs (AMD EPYC).", "Together these used 49 vCPU-hours."]}}